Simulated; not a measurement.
{"formula": "AlSb", "space_group": "P6_3mc", "property": "point defect", "of": {"defect": "Al on Sb's site"}, "method": {"name": "r²SCAN+rVV10 supercell at one k-point, searched from several starting structures in PBEsol, corrected for its size, and set against HSE06's band edges", "program": "VASP 6.6.1, with our DFT code for the band edges and the permittivity, and pydefect 0.10.1 for the correction"}, "notes": ["Charges from +2 to −2 were calculated, in a supercell of 48 atoms whose images lie 11.2 Å apart. There, at one mean-value k-point, away from Γ, VASP relaxed 18 defect structures with PBEsol, and then, with r²SCAN+rVV10, the best at each charge that the defect held. A relaxation stops, often at its first step in the second functional, once it is predicted to gain under 4 meV more in the first or 8 meV in the second, and that gain is counted. One that runs out of steps may have up to 50 meV left. The size correction (after Kumagai and Oba) uses a static permittivity of 11.1 to 11.7 by axis.", "Only the nearest neighbours are listed, so longer bonds may be left out.", "The remaining notes are on the crystal's structure and ground state.", "The gap in r²SCAN+rVV10 is typically 20 to 30% too narrow, by our tests.", "With spin–orbit coupling a gap in r²SCAN+rVV10 is usually too narrow, so it needn't be nearer the real one than the gap without."], "caution": "Some of these results are doubtful; see the notes after them.", "values": {"host_band_gap_eV": 1.64, "stable_charges": [0, -1, -2], "further_charges_may_be_stable": true, "transition_levels": [{"charges": "0/-1", "above_valence_band_eV": null, "below_conduction_band_eV": null}, {"charges": "-1/-2", "above_valence_band_eV": 0.84, "below_conduction_band_eV": 0.79}], "formation_energy_with_fermi_level_at_valence_band_top_eV": {"0": null, "-1": 2.82, "-2": 3.67}, "formation_energy_with_fermi_level_in_mid_gap_eV": 2.0, "growth_for_these_energies": {"favours_the_defect": "most", "chemical_potentials_from_elements_at_0_K_eV": {"Al": 0.0, "Sb": -0.46}, "in_equilibrium_with": ["elemental Al"]}, "opposite_growth": {"chemical_potentials_from_elements_at_0_K_eV": {"Al": -0.46, "Sb": 0.0}, "in_equilibrium_with": ["elemental Sb"], "adds_to_formation_energy_eV": 0.92}, "unpaired_electrons": {"-1": 1, "-2": 0}, "capture_of_a_carrier": {"charge_before": -2, "captures": "hole", "zero_phonon_line_eV": 0.84, "relaxation_energy_eV": 0.15, "mean_phonon_energy_meV": 32, "huang_rhys_factor": 4.7, "classical_barrier_to_nonradiative_capture_eV": 0.82, "emission_peak_if_radiative_eV": 0.7, "emission_width_at_300_K_eV": 0.22}}, "structure": {"cell": {"a": 4.339, "c": 7.156}, "sites": [["Al", "2b", "1/3", "2/3", 0], ["Sb", "2b", "1/3", "2/3", 0.3736]], "relaxed_in": "r²SCAN+rVV10", "starting_structure": "a calculated one from the Materials Project"}, "ground_state": {"method": "r²SCAN+rVV10", "program": "our DFT code", "energy_above_hull_meV_per_atom": 7, "magnetic_order": "none"}, "notes_on_the_results": {"notes": ["Aligned by the mean electrostatic potential, HSE06's valence-band top lies 0.20 eV below r²SCAN+rVV10's, and its conduction-band bottom 0.05 eV above r²SCAN+rVV10's, whose gap is 1.39 eV with the supercell's settings. These values leave out spin–orbit coupling, which narrows the ground state's gap by 0.22 eV. Unless it is said below, a deep level stays put while those edges move, so its depth changes by that edge's shift.", "The level (0/−1) isn't given: a further hole may well be held like the one before it, but this method can't show how deeply. It isn't known whether the defect can turn positive.", "At a charge of −2, it has 4 Al at 2.51 Å, where Sb had 4 Al at 2.67 Å. At a charge of −1, with one unpaired electron and 47% of the atoms' spin on two Al and two Sb, it has 4 Al at 2.52 to 2.61 Å, where Sb had 4 Al at 2.67 Å.", "At a charge of −2 the defect can capture a hole from the valence-band top, which frees 0.84 eV. The atoms then move, by 2.1 amu^½ Å in mass-weighted distance, and give 0.15 eV to phonons, so the emission peaks at 0.70 eV. Of that relaxation, 0.03 eV is the correction for the cell's size, mostly for the ions' polarisation beyond it. The motion and its forces are only those within the cell. By the forces that set off that motion, the phonons' mean energy is 32 meV, and so the Huang–Rhys factor is 4.7. That makes the band 0.16 eV wide at half its height in the cold, and 0.22 eV at 300 K. The two states' parabolas cross 0.82 eV up, which is the classical barrier to capture without light. Any error in HSE06's gap passes into these energies. Stiff modes rule the phonons' mean energy, so the Huang–Rhys factor is a lower bound. In our tests in GaN, this method's emission peaks were 0.15 to 0.9 eV too low.", "These further numbers aren't settled. By r²SCAN+rVV10's own states, at +2, +1, 0, −1 and −2, (0/−1) lies 0.02 eV inside the valence band. A carrier in a wide orbital is counted from its band edge there, and moves with it from r²SCAN to HSE06. The energy of so spread a hole depends on the cell. At its one k-point, the perfect crystal's highest filled level lies 0.31 eV below the valence-band top.", "These numbers aren't settled, and are only for information. With the Fermi level at the valence-band top, the formation energy came out at 2.77 eV or less at a charge of 0. A bound isn't a run's energy, but that of the next charge with a weakly bound carrier added.", "With the Fermi level at the valence-band top, the formation energy is 3.48 eV at a charge of +2 and 2.98 eV at +1. By these runs those charges are never stable, and in a larger cell the defect may not keep them.", "The remaining notes are on the crystal's structure and ground state.", "The crystal lies 7 meV per atom above another structure of this formula, a measured one (COD 9008832) in space group F-43m."], "on_the_method": {"known_error": "This sort of defect wasn't checked systematically, but donors' levels deeper than 0.1 eV were 0.4 eV from measured ones on average, and anion vacancies' 0.6 eV; formation energies were 0.5 eV off for Schottky and Frenkel pairs, nearly all in halides, and a like calculation of neutral oxygen vacancies was 0.8 eV off."}}, "run_times": {"this_property": ["Our DFT code, r²SCAN single point, 2 runs (4 atoms): 5 s (108 k-points) and 6 s (486 k-points) on 4 vCPUs (AMD EPYC).", "Our DFT code, r²SCAN single point with band energies, 3 runs (4 atoms): from 5 s (108 k-points, bands at 23 k-points) to 9 s (196 k-points, bands at 4 k-points) on 4 vCPUs, summing to 22 s.", "Our DFT code, HSE06 single point with band energies (4 atoms, 144 k-points, bands at 1 k-point): 10 s on 16 vCPUs (AMD EPYC).", "Our DFT code, r²SCAN DFPT Γ-point phonons, permittivity and Born charges with their ground state (4 atoms, 245 k-points, 600-point k-mesh for the density and further k-points of its own for the field's response): 1.9 min on 4 vCPUs (Intel Xeon).", "pydefect, finite-size charge corrections, 22 runs: 2 to 3 s each on 4 vCPUs (AMD EPYC), summing to 59 s.", "Its runs, timed or not, include those on the perfect crystal, and any on an element, but not those behind its hull of competing phases."]}}